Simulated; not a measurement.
{"formula": "Rb4Au7Sn2", "space_group": "R-3m", "property": "Mössbauer parameters", "of": {"nucleus": "197Au"}, "method": {"name": "r²SCAN", "program": "dft", "known_error": "Those of linear gold(I) were 11 to 38% too small, and those of square-planar gold(III) up to 1.9 mm/s off, most of all where the measured one is near zero."}, "notes": ["Spin–orbit coupling is left out, which can move the gradients at and beside Au and Sn. In our tests it moved some heavy elements' by next to nothing, and Bi's in Bi₂Se₃ by over half.", "The line was fitted to shifts from −1.47 to +2.45 mm/s, so one outside that range may be further off."], "structure": {"cell": {"a": 6.851, "c": 29.184}, "sites": [["Rb", "6c", 0, 0, 0.1877], ["Rb", "6c", 0, 0, 0.3157], ["Au", "3a", 0, 0, 0], ["Au", "18h", 0.1355, 0.8645, 0.077], ["Sn", "6c", 0, 0, 0.4502]], "relaxed_in": "r²SCAN", "starting_structure": "a measured one from the Crystallography Open Database"}, "values": {"sites": {"Au1": {"isomer_shift_mm_per_s": null, "quadrupole_splitting_mm_per_s": -3.81, "Vzz_1e21_V_per_m2": -35.9, "asymmetry": 0, "Vzz_axis": "along c"}, "Au2": {"isomer_shift_mm_per_s": null, "quadrupole_splitting_mm_per_s": -4.25, "Vzz_1e21_V_per_m2": -40.0, "asymmetry": 0.09, "Vzz_axis": "towards a neighbouring Sn"}}}, "ground_state": {"method": "r²SCAN", "program": "dft", "energy_above_hull_meV_per_atom": 0, "magnetic_order": "none"}, "notes_on_the_results": {"notes": ["The parameters are for atoms at rest. Velocities are for the γ ray of 77.3 keV. The splitting has the sign of eQVzz, for the ground level's tabulated quadrupole moment Q of +547 mb (Stone, IAEA, INDC(NDS)-0833, 2021). A site's number counts its element's sites in the structure's order.", "At Au1 the isomer shift comes out as +2.96 mm/s.", "At Au2 the isomer shift comes out as +4.19 mm/s.", "By Löwdin's projections in the DFT code, Au1's d orbitals hold 9.77 electrons, and dxy + dx²−y² − (dxz + dyz)/2 − dz² is +0.10, with z along the axis of Vzz; Au2's d orbitals hold 9.79 electrons, and dxy + dx²−y² − (dxz + dyz)/2 − dz² is +0.12, with z along the axis of Vzz. These counts move charge from anions to cations, so they compare only between sites with like neighbours, and to about 0.03 electron. A positive imbalance makes Vzz more positive, but uneven p orbitals, which aren't counted, often outweigh it.", "The isomer shift is against a source in Pt, from the density at the nucleus by a straight line that is fitted to the measured shifts of 12 sites. It misses those by nearly a fifth of their range, so the shift isn't given as a value."]}, "run_times": {"this_property": ["r²SCAN single point with electric field gradients (13 atoms, 500 k-points): 79 s on 4 vCPUs (Intel Xeon).", "r²SCAN single point with electric field gradients on a coarser k-mesh as a check (13 atoms, 256 k-points): 66 s on 4 vCPUs (Intel Xeon).", "r²SCAN single point (13 atoms, 256 k-points): 46 s on 4 vCPUs (AMD EPYC).", "Together these used 13 vCPU-minutes."]}}